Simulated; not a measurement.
{"formula": "Ca2Pd4InGe3", "space_group": "P-4m2", "property": "electric field gradients and quadrupole couplings", "method": {"name": "r²SCAN", "program": "our DFT code", "known_error": "In our tests on 74 crystals, 83 quadrupole couplings of various elements lay typically 10% from the measured ones, and within 25% four times in five, though small ones can be far off."}, "notes": ["The gradients are for atoms at rest. Vzz is the tensor's principal value of largest size. A coupling is the size of eQVzz/h, for the isotope's tabulated quadrupole moment Q (Stone, IAEA, INDC(NDS)-0833, 2021). A site's number counts its element's sites in the structure's order.", "Spin–orbit coupling is left out, which can move the gradients at and beside In. In our tests it moved some heavy elements' by next to nothing, and Bi's in Bi₂Se₃ by over half."], "caution": "Some of these results are doubtful; see the notes after them.", "values": {"sites": {"Ca": {"Vzz_1e21_V_per_m2": 0.89, "asymmetry": 0.58, "isotope": "43Ca", "quadrupole_coupling_size_MHz": 0.876, "highest_NQR_line_MHz": 0.181}, "Pd1": {"Vzz_1e21_V_per_m2": 3.9, "asymmetry": 0.0, "isotope": "105Pd", "quadrupole_coupling_size_MHz": 62.2, "highest_NQR_line_MHz": 18.7}, "Pd2": {"Vzz_1e21_V_per_m2": 4.47, "asymmetry": 0.0, "isotope": "105Pd", "quadrupole_coupling_size_MHz": 71.3, "highest_NQR_line_MHz": 21.4}, "Pd3": {"Vzz_1e21_V_per_m2": 4.26, "asymmetry": 0.5, "isotope": "105Pd", "quadrupole_coupling_size_MHz": 68.0, "highest_NQR_line_MHz": 19.5}, "In": {"Vzz_1e21_V_per_m2": -8.18, "asymmetry": 0.0, "Vzz_axis": "along c", "isotope": "115In", "quadrupole_coupling_size_MHz": 153, "highest_NQR_line_MHz": 25.4}, "Ge1": {"Vzz_1e21_V_per_m2": -5.21, "asymmetry": 0.0, "isotope": "73Ge", "quadrupole_coupling_size_MHz": 24.7, "highest_NQR_line_MHz": 4.11}, "Ge2": {"Vzz_1e21_V_per_m2": -2.44, "asymmetry": 0.34, "isotope": "73Ge", "quadrupole_coupling_size_MHz": 11.6, "highest_NQR_line_MHz": 1.91}}}, "structure": {"cell": {"a": 4.273, "c": 10.667}, "sites": [["Ca", "2g", 0, 0.5, 0.2415], ["Pd", "1a", 0, 0, 0], ["Pd", "1b", 0.5, 0.5, 0], ["Pd", "2g", 0, 0.5, 0.6484], ["In", "1c", 0.5, 0.5, 0.5], ["Ge", "1d", 0, 0, 0.5], ["Ge", "2g", 0, 0.5, 0.8768]], "relaxed_in": "r²SCAN", "starting_structure": "a calculated one from the Alexandria database"}, "ground_state": {"method": "r²SCAN", "program": "our DFT code", "energy_above_hull_meV_per_atom": 39, "magnetic_order": "none"}, "notes_on_the_results": {"notes": ["By Löwdin's projections, In's p orbital along the axis of Vzz holds 0.87 electrons, and the two across it 0.65 each on average. These counts move charge from anions to cations, so they compare only between sites with like neighbours, and to about 0.03 electron. In our tests such counts followed large changes of a gradient, but not always those of about 10%.", "The gradient at Pd1, Pd2 and Pd3 is what is left of large parts that cancel. In our repeats of gradients over 0.3 × 10²¹ V/m² that passed our other checks, our DFT code's and VASP's sizes differed by over a quarter at 3 of 36 sites of Pd and 12 of 55 of Pt.", "At Ca, Pd1, Pd2, Pd3, Ge1 and Ge2, a coarser mesh of k-points may change the gradient by up to a quarter, or by 0.04 × 10²¹ V/m² where it is small."]}, "run_times": {"this_property": ["Our DFT code, r²SCAN single point with electric field gradients (10 atoms, 1,960 k-points): 28 s on 16 vCPUs (AMD EPYC).", "Our DFT code, r²SCAN single point with electric field gradients (10 atoms, 968 k-points): 48 s on 4 vCPUs (AMD EPYC).", "Our DFT code, r²SCAN single point (10 atoms, 432 k-points): 49 s on 4 vCPUs (AMD EPYC).", "Together these used 14 vCPU-minutes."]}}